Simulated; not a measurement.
{"formula": "Pr2O3", "space_group": "P-3m1", "property": "relaxed structure and ground state", "method": {"name": "r²SCAN0", "program": "our DFT code", "in_general": "The crystal is relaxed with density functional theory in our DFT code, a plane-wave PAW code, using r²SCAN0, a hybrid of r²SCAN with a quarter of exact exchange, with spin. DFT starts from a learned potential's guess (PET-MAD or PET-OMat) where that lies near the starting structure, and from the starting structure too where the guess goes far. A few collinear magnetic orders are tried wherever a moment survives, and the relaxation keeps the starting symmetry unless such an order lowers it. All this is at 0 K, for perfectly ordered crystals, without zero-point energy, spin–orbit coupling, a Hubbard U or long-range dispersion forces. Here r²SCAN relaxes each crystal first and searches its magnetic orders. r²SCAN0 then relaxes it again on a coarser k-mesh, and its energy is corrected to the usual mesh by the change that r²SCAN shows between the two. In HSE06, where we tested it, that leaves an error of about 2 meV per atom in an insulator, and up to 20 in a metal. Where both functionals give a crystal no moments and a gap of over 0.15 eV, and r²SCAN shows that the coarser mesh displaces its structure, that is corrected in the same way.", "caveats": ["Holding 4f in the core can leave false steps in formation energy against La and Lu, which keep it in the valence. We haven't measured them in r²SCAN0. A frozen 4f shell overstates the lanthanides' contraction. In our r²SCAN tests against measured cells, insulators' volumes were typically 2% too large with Pr or Nd and 1 to 2% too small with Dy to Tm, against 0.5% too large with Y, La or Lu.", "A structure of 1926 has it in P321. This is the accepted one, in P-3m1.", "Our PAW files hold the 4f electrons of Pr in the core, as those of a trivalent ion, so its 4f moments and levels are left out unless a method treats that shell by name."]}, "notes": ["Pr is calculated as trivalent, with its 4f electrons held in the core, so their moment and levels are left out. Its PAW file is pslibrary's, regenerated by Quantum ESPRESSO 7.5's atomic code with an added f projector that was set by agreement with VASP.", "Holding 4f in the core can leave false steps in formation energy against La and Lu, which keep it in the valence. We haven't measured them in r²SCAN0. A frozen 4f shell overstates the lanthanides' contraction. In our r²SCAN tests against measured cells, insulators' volumes were typically 2% too large with Pr or Nd and 1 to 2% too small with Dy to Tm, against 0.5% too large with Y, La or Lu."], "structure": {"cell": {"a": 3.881, "c": 6.06}, "sites": [["Pr", "2d", "1/3", "2/3", 0.2475], ["O", "1a", 0, 0, 0], ["O", "2d", "1/3", "2/3", 0.6456]], "relaxed_in": "r²SCAN0", "starting_structure": "a calculated one from the Materials Project", "before_relaxation": {"space_group": "P-3m1", "cell": {"a": 3.889, "c": 6.059}, "sites": [["Pr", "2d", "1/3", "2/3", 0.2472], ["O", "1a", 0, 0, 0], ["O", "2d", "1/3", "2/3", 0.6455]]}}, "values": {"volume_Å3_per_atom": 15.81, "density_g_per_cm3": 6.93, "formation_energy_eV_per_atom": -3.625, "band_gap_eV": 6.21, "least_direct_gap_eV": 6.56, "magnetic_order_without_4f_moments": "none"}, "notes_on_the_results": {"notes": ["Relaxed Pr₂O₃: space group P-3m1, 5 atoms in the primitive cell, 15.81 Å³ per atom, 6.93 g/cm³", "Neighbours: Pr has 7 O (3 at 2.33, 1 at 2.41 and 3 at 2.70 Å). O1 has 6 Pr at 2.70 Å. O2 has 4 Pr (3 at 2.33 and 1 at 2.41 Å). The shortest Pr–Pr distance is 3.74 Å.", "Formation energy: −3.625 eV per atom, from double hcp Pr (space group P6_3/mmc) and O₂ molecules.", "Magnetism: no moments. Pr's 4f moment is left out, since its 4f electrons are held in the core.", "r²SCAN had relaxed the crystal to 16.00 Å³ per atom.", "Band gap (r²SCAN0): 6.21 eV, indirect, from Γ to K. The least direct gap is 6.56 eV, at K. On this structure r²SCAN's gap is 4.18 eV, and its least direct gap is 4.50 eV."]}, "run_times": {"this_calculation": ["Our DFT code, r²SCAN single point, 4 runs (5 atoms): from 3 s (48 k-points) to 7 s (576 k-points) on 4 vCPUs, summing to 22 s.", "Our DFT code, r²SCAN relaxation (5 atoms, 144 k-points, 7 steps): 11 s on 4 vCPUs (AMD EPYC).", "Our DFT code, r²SCAN0 relaxation (5 atoms, 48 k-points, 6 steps): 26 s on 16 vCPUs (AMD EPYC).", "Our DFT code, r²SCAN single point with band energies, 2 runs (5 atoms, 144 k-points): 4 s (bands at 100 k-points) and 4 s (bands at 8 k-points) on 4 vCPUs.", "Our DFT code, r²SCAN0 single point with band energies (5 atoms, 75 k-points, bands at 6 k-points): 18 s on 16 vCPUs (AMD EPYC).", "Together these used 14 vCPU-minutes."]}}